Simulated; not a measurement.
{"formula": "Ca2PdAuN", "space_group": "P4/mmm", "property": "Bader charges", "method": {"name": "r²SCAN, with Bader's analysis of the density", "program": "our DFT code", "known_error": "In our tests on over 100 crystals, our DFT code's and VASP's mean charges of an element differed by 0.01 e in the median, and by about 0.3 e at most, in perchlorates, where our DFT code's match a calculation with all the electrons."}, "notes": ["A Bader charge is not an oxidation state: in a salt it's usually smaller, and in an alloy it also counts how the atoms share the space.", "Our own script averages the atoms' charges, and gives any maximum of the density on a bond between two like atoms of a non-metal or metalloid to those atoms.", "Electrons between the atoms, as in an electride, count as an atom's unless the density has a maximum there.", "The values leave out spin–orbit coupling."], "caution": "The crystal's structure or ground state is in some doubt; see the notes after the results.", "values": {"mean_charges_e": {"Ca": 1.42, "Pd": -0.15, "Au": -1.23, "N": -1.47}, "mean_basin_volumes_Å3": {"Ca": 13.1, "Pd": 22.2, "Au": 33.6, "N": 13.3}}, "structure": {"cell": {"a": 4.889, "c": 3.982}, "sites": [["Ca", "2e", 0, 0.5, 0.5], ["Pd", "1a", 0, 0, 0], ["Au", "1c", 0.5, 0.5, 0], ["N", "1b", 0, 0, 0.5]], "relaxed_in": "r²SCAN", "starting_structure": "a calculated one from the Alexandria database"}, "ground_state": {"method": "r²SCAN", "program": "our DFT code", "energy_above_hull_meV_per_atom": 61, "magnetic_order": "antiferromagnetic"}, "notes_on_the_results": {"notes": ["The remaining notes are on the crystal's structure and ground state.", "Only some starts reach its moments, and DFT often gives such a metal moments that the real one lacks, so this one's may not be real."]}, "run_times": {"this_property": ["Our DFT code, r²SCAN single point with Bader charges (10 atoms, 448 k-points, spin-polarised): 42 s on 4 vCPUs (AMD EPYC)."]}}